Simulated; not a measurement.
{"formula": "C4H10CaN2O5", "space_group": "P-1", "property": "spin–orbit splittings at the band edges", "method": {"name": "r²SCAN with spin–orbit coupling", "program": "dft", "known_error": "In our tests on 11 semiconductors with no atom heavier than tellurium, r²SCAN's split-off energies were typically 5% under the measured ones (in Carrier and Wei, arXiv:cond-mat/0403409), while its gaps are usually too narrow, and its spin splittings have had only one test against measurement (Sakano et al., arXiv:1205.3005)."}, "notes": ["The bands, and so the gap, were made self-consistent with spin–orbit coupling, with no atom moved.", "The crystal has an inversion, which with time reversal keeps every level twofold, so no band's spins are split.", "Coordinates of k are in the reciprocal axes of the conventional cell.", "The remaining notes are on the crystal's structure and ground state.", "The gap in r²SCAN+rVV10 is typically 20 to 30% too narrow, by our tests."], "structure": {"cell": {"a": 6.417, "b": 7.662, "c": 8.013, "alpha": 79.03, "beta": 80.83, "gamma": 72.04}, "sites": [["Ca", "2i", 0.1861, 0.1227, 0.0542], ["C", "2i", 0.015, 0.815, 0.3429], ["C", "2i", 0.2055, 0.8171, 0.4339], ["C", "2i", 0.3928, 0.7367, 0.8728], ["C", "2i", 0.4149, 0.3907, 0.225], ["O", "2i", -0.0034, 0.1083, 0.8104], ["O", "2i", 0.1173, 0.2693, 0.5716], ["O", "2i", 0.208, 0.7055, 0.8827], ["O", "2i", 0.2614, 0.3533, 0.8231], ["O", "2i", 0.4274, 0.8649, 0.9315], ["N", "2i", 0.1971, 0.3823, 0.2026], ["N", "2i", 0.3203, 0.951, 0.3446], ["H", "2i", 0.1195, 0.5019, 0.1305], ["H", "2i", 0.1084, 0.3767, 0.3199], ["H", "2i", 0.1426, 0.839, 0.5657], ["H", "2i", 0.2089, 0.343, 0.7166], ["H", "2i", 0.24, 0.4845, 0.8299], ["H", "2i", 0.3159, 0.6751, 0.4431], ["H", "2i", 0.3104, 0.0477, 0.4187], ["H", "2i", 0.4302, 0.5317, 0.1921], ["H", "2i", 0.4426, 0.3471, 0.3601], ["H", "2i", 0.4817, 0.8878, 0.3123]], "relaxed_in": "r²SCAN+rVV10", "starting_structure": "a measured one from the Crystallography Open Database"}, "values": {"r²SCAN_gap_without_the_coupling_eV": 5.05, "r²SCAN_gap_with_the_coupling_eV": 5.05, "valence_top_at": "zone-boundary point k = (0.5, 0, 0)", "conduction_bottom_at": "zone-boundary point k = (0.5, 0, 0.5)", "valence_spin_splitting_meV": 0, "valence_spin_splitting_coefficient_α_eV_Å": 0, "conduction_spin_splitting_meV": 0, "conduction_spin_splitting_coefficient_α_eV_Å": 0}, "ground_state": {"method": "r²SCAN+rVV10", "program": "dft", "energy_above_hull_meV_per_atom": 86, "magnetic_order": "none"}, "notes_on_the_results": {"notes": ["Without the coupling, neither edge is a threefold level that lies clear of the other bands, so no split-off energy is given.", "The remaining notes are on the crystal's structure and ground state.", "Its volume ends 7% smaller than in the measured structure from which it began. The calculation leaves out thermal and zero-point expansion."]}, "run_times": {"this_property": ["r²SCAN single point, 2 runs (44 atoms): 8 s (36 k-points) and 19 s (120 k-points) on 16 vCPUs (AMD EPYC).", "r²SCAN single point with band energies, 3 runs (44 atoms, 36 k-points): from 10 s (bands at 30 k-points) to 26 s (bands at 130 k-points) on 16 vCPUs (AMD EPYC), summing to 48 s.", "r²SCAN+SOC single point with band energies (44 atoms, 36 k-points, with a search for the band edges over many further k-points): 30 s on 16 vCPUs (AMD EPYC).", "Together these used 28 vCPU-minutes."]}}